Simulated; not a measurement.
{"material": "amorphous Be₀.₉Mg₀.₁O₁ on 4H-SiC", "family": "amorphous insulators on GaN and silicon carbide", "design": {"channel": "4H-SiC", "host": "Be", "guest": "Mg", "share": 0.1, "nitrogen": 0}, "what": "one periodic stack of amorphous Be₀.₉Mg₀.₁O₁ and 4H-SiC(0001), with two interfaces", "formula": "Be63Mg7C120H24O82Si120", "method": "Quenched from the melt with the learned potential PET-MAD, and partly relaxed in r²SCAN with the channel's inner planes held. The barriers use this stack's line-up, HSE06 edges for the channel, and dielectric-dependent PBE0 edges for the vibrating glass. The channel is two mirrored halves, whose backs are capped with hydrogen and face each other across a gap.", "check_against_measurements": {"summary": "Barriers for holes were compared with 18 photoemission values from three groups, mostly of simple oxides on GaN. A change of insulator within one group's values was 0.63 eV off, against 1.03 eV for predicting no change, but among the metal oxides alone it was hardly better than predicting no change. Barriers for electrons failed the same check (1.6 eV off, no better than no change), and oxynitrides, the interface's own dipole and the other properties are unchecked.", "properties": {"barrier for holes": {"bar": "missed, with an error in a change of 0.63 eV, where 0.5 was allowed and predicting no change gives 1.03", "least_change_taken_as_resolved": "0.65 eV"}}, "failed": {"barrier for electrons": "an error in a change of 1.63 eV, against a bar of 0.50 and 1.60 for predicting no change"}}, "known_limit": "Against 12 measured cases on GaN and SiC, ten of this method's conduction edges were within about 0.8 eV, as often high as low. MgO's was about 3 eV too low, and that of an oxide of Al and Ti 1.5 eV too high. So a change in the barrier for electrons between insulators was no better than predicting none.", "caveats": ["By our own rule, a cell is partly crystallised if its cations' strongest Bragg peak is over half a perfect crystal's. Glassy ones have 0.15 to 0.4 of it, and some lie between.", "The hybrid's gaps of these glasses can miss those of real films by about 2 eV either way. Silica's is 9.9 eV against a measured 8.9 (Afanas'ev and Stesmans, 2000), and MgO's barriers on GaN are 2.3 eV for holes and 0.1 for electrons, against a measured 1.2 and 2.8 (Supardan and colleagues, 2019)."], "quench_ps": 14.7, "partly_crystallised": false, "strongest_bragg_peak_of_the_cations": 0.213, "barriers_ev": {"electrons": 2.254, "holes": 2.532}, "r2scan_gap_at_one_k_point_ev": 2.774, "largest_force_left_ev_angstrom": 0.087, "structure_from_learned_potential": {"lattice_angstrom": [[9.228, 5.328, 0.0], [-9.228, 5.328, 0.0], [0.0, 0.0, 43.613]], "sites_fractional": [["Si", 0.9952, 0.4993, 0.6266], ["Si", 0.1648, 0.8335, 0.6282], ["Si", 0.9966, 0.0021, 0.6278], ["Si", 0.1571, 0.3309, 0.6298], ["Si", 0.3274, 0.6654, 0.6302], ["Si", 0.3252, 0.1702, 0.6299], ["Si", 0.5172, 0.5028, 0.6325], ["Si", 0.6574, 0.8311, 0.6295], ["Si", 0.4943, 0.999, 0.6274], ["Si", 0.6604, 0.3279, 0.6282], ["Si", 0.8386, 0.6757, 0.6266], ["Si", 0.8277, 0.1675, 0.627], ["C", 0.1635, 0.6659, 0.6136], ["C", 0.3288, 0.0031, 0.615], ["C", 0.1615, 0.169, 0.6138], ["C", 0.3362, 0.4989, 0.6189], ["C", 0.4922, 0.8307, 0.6141], ["C", 0.4963, 0.3319, 0.615], ["C", 0.6677, 0.6701, 0.6141], ["C", 0.8275, 0.9988, 0.6149], ["C", 0.662, 0.1648, 0.6125], ["C", 0.8282, 0.5001, 0.6145], ["C", 0.0033, 0.8394, 0.6128], ["C", 0.9965, 0.334, 0.613], ["Si", 0.1666, 0.6667, 0.5705], ["Si", 0.3324, 0.0009, 0.571], ["Si", 0.1659, 0.1673, 0.5707], ["Si", 0.3346, 0.4997, 0.5724], ["Si", 0.4984, 0.8325, 0.5709], ["Si", 0.499, 0.3332, 0.5713], ["Si", 0.6661, 0.6669, 0.5709], ["Si", 0.832, 0.9994, 0.571], ["Si", 0.6658, 0.1663, 0.5701], ["Si", 0.8321, 0.4997, 0.5706], ["Si", 0.0009, 0.8347, 0.5701], ["Si", 0.9998, 0.3333, 0.5702], ["C", 0.1667, 0.5, 0.5563], ["C", 0.3333, 0.8333, 0.5563], ["C", 0.1667, 1.0, 0.5563], ["C", 0.3333, 0.3333, 0.5563], ["C", 0.5, 0.6667, 0.5563], ["C", 0.5, 0.1667, 0.5563], ["C", 0.6667, 0.5, 0.5563], ["C", 0.8333, 0.8333, 0.5563], ["C", 0.6667, 1.0, 0.5563], ["C", 0.8333, 0.3333, 0.5563], ["C", 0.0, 0.6667, 0.5563], ["C", 0.0, 0.1667, 0.5563], ["Si", 0.1667, 0.5, 0.5129], ["Si", 0.3333, 0.8333, 0.5129], ["Si", 0.1667, 1.0, 0.5129], ["Si", 0.3333, 0.3333, 0.5129], ["Si", 0.5, 0.6667, 0.5129], ["Si", 0.5, 0.1667, 0.5129], ["Si", 0.6667, 0.5, 0.5129], ["Si", 0.8333, 0.8333, 0.5129], ["Si", 0.6667, 1.0, 0.5129], ["Si", 0.8333, 0.3333, 0.5129], ["Si", 0.0, 0.6667, 0.5129], ["Si", 0.0, 0.1667, 0.5129], ["C", 0.1667, 0.6667, 0.4984], ["C", 0.3333, 0.0, 0.4984], ["C", 0.1667, 0.1667, 0.4984], ["C", 0.3333, 0.5, 0.4984], ["C", 0.5, 0.8333, 0.4984], ["C", 0.5, 0.3333, 0.4984], ["C", 0.6667, 0.6667, 0.4984], ["C", 0.8333, 0.0, 0.4984], ["C", 0.6667, 0.1667, 0.4984], ["C", 0.8333, 0.5, 0.4984], ["C", 0.0, 0.8333, 0.4984], ["C", 0.0, 0.3333, 0.4984], ["Si", 0.1667, 0.6667, 0.4551], ["Si", 0.3333, 0.0, 0.4551], ["Si", 0.1667, 0.1667, 0.4551], ["Si", 0.3333, 0.5, 0.4551], ["Si", 0.5, 0.8333, 0.4551], ["Si", 0.5, 0.3333, 0.4551], ["Si", 0.6667, 0.6667, 0.4551], ["Si", 0.8333, 0.0, 0.4551], ["Si", 0.6667, 0.1667, 0.4551], ["Si", 0.8333, 0.5, 0.4551], ["Si", 0.0, 0.8333, 0.4551], ["Si", 0.0, 0.3333, 0.4551], ["C", 1.0, 0.5, 0.4408], ["C", 0.1667, 0.8333, 0.4408], ["C", 0.0, 0.0, 0.4408], ["C", 0.1667, 0.3333, 0.4408], ["C", 0.3333, 0.6667, 0.4408], ["C", 0.3333, 0.1667, 0.4408], ["C", 0.5, 0.5, 0.4408], ["C", 0.6667, 0.8333, 0.4408], ["C", 0.5, 1.0, 0.4408], ["C", 0.6667, 0.3333, 0.4408], ["C", 0.8333, 0.6667, 0.4408], ["C", 0.8333, 0.1667, 0.4408], ["Si", 1.0, 0.5, 0.3974], ["Si", 0.1667, 0.8333, 0.3974], ["Si", 0.0, 0.0, 0.3974], ["Si", 0.1667, 0.3333, 0.3974], ["Si", 0.3333, 0.6667, 0.3974], ["Si", 0.3333, 0.1667, 0.3974], ["Si", 0.5, 0.5, 0.3974], ["Si", 0.6667, 0.8333, 0.3974], ["Si", 0.5, 1.0, 0.3974], ["Si", 0.6667, 0.3333, 0.3974], ["Si", 0.8333, 0.6667, 0.3974], ["Si", 0.8333, 0.1667, 0.3974], ["C", 0.1667, 0.6667, 0.383], ["C", 0.3333, 0.0, 0.383], ["C", 0.1667, 0.1667, 0.383], ["C", 0.3333, 0.5, 0.383], ["C", 0.5, 0.8333, 0.383], ["C", 0.5, 0.3333, 0.383], ["C", 0.6667, 0.6667, 0.383], ["C", 0.8333, 0.0, 0.383], ["C", 0.6667, 0.1667, 0.383], ["C", 0.8333, 0.5, 0.383], ["C", 0.0, 0.8333, 0.383], ["C", 0.0, 0.3333, 0.383], ["H", 0.1667, 0.6667, 0.3584], ["H", 0.3333, 0.0, 0.3584], ["H", 0.1667, 0.1667, 0.3584], ["H", 0.3333, 0.5, 0.3584], ["H", 0.5, 0.8333, 0.3584], ["H", 0.5, 0.3333, 0.3584], ["H", 0.6667, 0.6667, 0.3584], ["H", 0.8333, 0.0, 0.3584], ["H", 0.6667, 0.1667, 0.3584], ["H", 0.8333, 0.5, 0.3584], ["H", 0.0, 0.8333, 0.3584], ["H", 0.0, 0.3333, 0.3584], ["Si", 0.0063, 0.5062, 0.001], ["Si", 0.1734, 0.8424, 0.0008], ["Si", 0.0056, 0.0036, 0.9989], ["Si", 0.1734, 0.3394, 0.9989], ["Si", 0.3432, 0.6662, 0.0004], ["Si", 0.3451, 0.169, 0.0007], ["Si", 0.5001, 0.4958, 0.0016], ["Si", 0.6695, 0.8315, 0.0003], ["Si", 0.4993, 0.9958, 0.0003], ["Si", 0.6726, 0.3398, 0.0006], ["Si", 0.836, 0.6676, 0.0014], ["Si", 0.835, 0.168, 0.997], ["C", 0.1756, 0.6726, 0.0132], ["C", 0.3385, 0.0021, 0.016], ["C", 0.1733, 0.17, 0.0128], ["C", 0.3363, 0.4998, 0.0157], ["C", 0.5058, 0.8344, 0.015], ["C", 0.5057, 0.3348, 0.0159], ["C", 0.6682, 0.6655, 0.0148], ["C", 0.8371, 0.0022, 0.0128], ["C", 0.6686, 0.1677, 0.0124], ["C", 0.8387, 0.503, 0.0156], ["C", 0.0028, 0.8359, 0.0143], ["C", 0.0026, 0.3344, 0.0129], ["Si", 0.1685, 0.6679, 0.0574], ["Si", 0.3343, 0.0004, 0.0584], ["Si", 0.1678, 0.1674, 0.0571], ["Si", 0.3335, 0.4997, 0.0582], ["Si", 0.5009, 0.8335, 0.058], ["Si", 0.5008, 0.3334, 0.0585], ["Si", 0.6666, 0.6664, 0.0581], ["Si", 0.8341, 0.0008, 0.057], ["Si", 0.6671, 0.1668, 0.057], ["Si", 0.8339, 0.5003, 0.0583], ["Si", 0.0004, 0.834, 0.0578], ["Si", 0.0001, 0.333, 0.057], ["C", 0.1667, 0.5, 0.072], ["C", 0.3333, 0.8333, 0.072], ["C", 0.1667, 1.0, 0.072], ["C", 0.3333, 0.3333, 0.072], ["C", 0.5, 0.6667, 0.072], ["C", 0.5, 0.1667, 0.072], ["C", 0.6667, 0.5, 0.072], ["C", 0.8333, 0.8333, 0.072], ["C", 0.6667, 1.0, 0.072], ["C", 0.8333, 0.3333, 0.072], ["C", 0.0, 0.6667, 0.072], ["C", 0.0, 0.1667, 0.072], ["Si", 0.1667, 0.5, 0.1155], ["Si", 0.3333, 0.8333, 0.1155], ["Si", 0.1667, 1.0, 0.1155], ["Si", 0.3333, 0.3333, 0.1155], ["Si", 0.5, 0.6667, 0.1155], ["Si", 0.5, 0.1667, 0.1155], ["Si", 0.6667, 0.5, 0.1155], ["Si", 0.8333, 0.8333, 0.1155], ["Si", 0.6667, 1.0, 0.1155], ["Si", 0.8333, 0.3333, 0.1155], ["Si", 0.0, 0.6667, 0.1155], ["Si", 0.0, 0.1667, 0.1155], ["C", 0.1667, 0.6667, 0.1299], ["C", 0.3333, 0.0, 0.1299], ["C", 0.1667, 0.1667, 0.1299], ["C", 0.3333, 0.5, 0.1299], ["C", 0.5, 0.8333, 0.1299], ["C", 0.5, 0.3333, 0.1299], ["C", 0.6667, 0.6667, 0.1299], ["C", 0.8333, 0.0, 0.1299], ["C", 0.6667, 0.1667, 0.1299], ["C", 0.8333, 0.5, 0.1299], ["C", 0.0, 0.8333, 0.1299], ["C", 0.0, 0.3333, 0.1299], ["Si", 0.1667, 0.6667, 0.1732], ["Si", 0.3333, 0.0, 0.1732], ["Si", 0.1667, 0.1667, 0.1732], ["Si", 0.3333, 0.5, 0.1732], ["Si", 0.5, 0.8333, 0.1732], ["Si", 0.5, 0.3333, 0.1732], ["Si", 0.6667, 0.6667, 0.1732], ["Si", 0.8333, 0.0, 0.1732], ["Si", 0.6667, 0.1667, 0.1732], ["Si", 0.8333, 0.5, 0.1732], ["Si", 0.0, 0.8333, 0.1732], ["Si", 0.0, 0.3333, 0.1732], ["C", 1.0, 0.5, 0.1875], ["C", 0.1667, 0.8333, 0.1875], ["C", 0.0, 0.0, 0.1875], ["C", 0.1667, 0.3333, 0.1875], ["C", 0.3333, 0.6667, 0.1875], ["C", 0.3333, 0.1667, 0.1875], ["C", 0.5, 0.5, 0.1875], ["C", 0.6667, 0.8333, 0.1875], ["C", 0.5, 1.0, 0.1875], ["C", 0.6667, 0.3333, 0.1875], ["C", 0.8333, 0.6667, 0.1875], ["C", 0.8333, 0.1667, 0.1875], ["Si", 1.0, 0.5, 0.2309], ["Si", 0.1667, 0.8333, 0.2309], ["Si", 0.0, 0.0, 0.2309], ["Si", 0.1667, 0.3333, 0.2309], ["Si", 0.3333, 0.6667, 0.2309], ["Si", 0.3333, 0.1667, 0.2309], ["Si", 0.5, 0.5, 0.2309], ["Si", 0.6667, 0.8333, 0.2309], ["Si", 0.5, 1.0, 0.2309], ["Si", 0.6667, 0.3333, 0.2309], ["Si", 0.8333, 0.6667, 0.2309], ["Si", 0.8333, 0.1667, 0.2309], ["C", 0.1667, 0.6667, 0.2454], ["C", 0.3333, 0.0, 0.2454], ["C", 0.1667, 0.1667, 0.2454], ["C", 0.3333, 0.5, 0.2454], ["C", 0.5, 0.8333, 0.2454], ["C", 0.5, 0.3333, 0.2454], ["C", 0.6667, 0.6667, 0.2454], ["C", 0.8333, 0.0, 0.2454], ["C", 0.6667, 0.1667, 0.2454], ["C", 0.8333, 0.5, 0.2454], ["C", 0.0, 0.8333, 0.2454], ["C", 0.0, 0.3333, 0.2454], ["H", 0.1667, 0.6667, 0.2699], ["H", 0.3333, 0.0, 0.2699], ["H", 0.1667, 0.1667, 0.2699], ["H", 0.3333, 0.5, 0.2699], ["H", 0.5, 0.8333, 0.2699], ["H", 0.5, 0.3333, 0.2699], ["H", 0.6667, 0.6667, 0.2699], ["H", 0.8333, 0.0, 0.2699], ["H", 0.6667, 0.1667, 0.2699], ["H", 0.8333, 0.5, 0.2699], ["H", 0.0, 0.8333, 0.2699], ["H", 0.0, 0.3333, 0.2699], ["O", 0.5836, 0.5284, 0.8645], ["O", 0.1814, 0.0248, 0.7635], ["O", 0.3851, 0.1706, 0.9637], ["O", 0.1144, 0.5452, 0.765], ["O", 0.3884, 0.5222, 0.9111], ["O", 0.6875, 0.6497, 0.9157], ["O", 0.049, 0.2346, 0.7625], ["O", 0.5152, 0.335, 0.9131], ["Mg", 0.0539, 0.1841, 0.9335], ["O", 0.8681, 0.7066, 0.6632], ["Be", 0.4435, 0.4276, 0.7809], ["Be", 0.0479, 0.663, 0.85], ["O", 0.6433, 0.7954, 0.8123], ["Be", 0.5517, 0.5252, 0.9012], ["Be", 0.4972, 0.815, 0.9485], ["Be", 0.8066, 0.9309, 0.8213], ["O", 0.4838, 0.4704, 0.9638], ["O", 0.7448, 0.5274, 0.816], ["Be", 0.9233, 0.8541, 0.6849], ["Be", 0.5305, 0.2742, 0.7508], ["Be", 0.9756, 0.9316, 0.8479], ["O", 0.8368, 0.1661, 0.9595], ["Be", 0.2485, 0.3768, 0.8247], ["O", 0.035, 0.8847, 0.7127], ["Mg", 0.8764, 0.6842, 0.9027], ["O", 0.4807, 0.6406, 0.7114], ["O", 0.0026, 0.0073, 0.6659], ["O", 0.4882, 0.8379, 0.9138], ["Be", 0.2653, 0.3786, 0.8922], ["O", 0.9016, 0.5166, 0.9163], ["O", 0.4114, 0.835, 0.7162], ["Be", 0.4584, 0.5796, 0.7449], ["Be", 0.0575, 0.5266, 0.8012], ["Be", 0.625, 0.7425, 0.696], ["Be", 0.1446, 0.6565, 0.6785], ["Be", 0.4734, 0.1562, 0.7968], ["O", 0.3722, 0.6573, 0.9634], ["O", 0.1971, 0.8105, 0.8651], ["Be", 0.2054, 0.5192, 0.849], ["Be", 0.7713, 0.2045, 0.7215], ["O", 0.1851, 0.8838, 0.9638], ["O", 0.6218, 0.2322, 0.814], ["O", 0.5522, 0.9266, 0.7704], ["Mg", 0.0649, 0.8179, 0.7798], ["O", 0.314, 0.0508, 0.8163], ["O", 0.2968, 0.1814, 0.667], ["Be", 0.7379, 0.3857, 0.7965], ["Be", 0.2565, 0.534, 0.7767], ["O", 0.77, 0.7605, 0.7061], ["O", 0.2984, 0.6635, 0.6679], ["Be", 0.1383, 0.1689, 0.6804], ["O", 0.3801, 0.2495, 0.8604], ["O", 0.7658, 0.5083, 0.7077], ["Be", 0.6172, 0.2788, 0.8998], ["Be", 0.6046, 0.3827, 0.6918], ["Be", 0.8762, 0.8129, 0.735], ["O", 0.8931, 0.6477, 0.8604], ["O", 0.2255, 0.2357, 0.9087], ["Mg", 0.7255, 0.6802, 0.7903], ["O", 0.2128, 0.3833, 0.8602], ["Be", 0.0775, 0.0243, 0.7356], ["Be", 0.8946, 0.6713, 0.8243], ["O", 0.8988, 0.3738, 0.8013], ["O", 0.1817, 0.2016, 0.8129], ["O", 0.7047, 0.3568, 0.8698], ["Be", 0.373, 0.6729, 0.9027], ["O", 0.0028, 0.4954, 0.6647], ["O", 0.0152, 0.0054, 0.9609], ["Be", 0.31, 0.9917, 0.7487], ["O", 0.4781, 0.1045, 0.7614], ["O", 0.5056, 0.0129, 0.6644], ["O", 0.82, 0.1889, 0.6645], ["O", 0.6345, 0.1473, 0.9122], ["O", 0.5825, 0.5086, 0.6681], ["Be", 0.3582, 0.2312, 0.8965], ["O", 0.7027, 0.3851, 0.7613], ["Be", 0.7051, 0.7012, 0.9477], ["Be", 0.3515, 0.4969, 0.9481], ["Be", 0.2662, 0.1396, 0.7893], ["O", 0.8082, 0.1995, 0.8494], ["Mg", 0.5069, 0.6517, 0.843], ["Be", 0.7442, 0.6178, 0.6868], ["O", 0.3092, 0.4288, 0.7577], ["O", 0.1905, 0.3612, 0.9615], ["O", 0.6788, 0.3707, 0.963], ["Be", 0.7261, 0.5106, 0.8533], ["Be", 0.6068, 0.0707, 0.7555], ["O", 0.8802, 0.0892, 0.8024], ["O", 0.9941, 0.523, 0.9641], ["Be", 0.4664, 0.3983, 0.8454], ["O", 0.9119, 0.9664, 0.7483], ["Be", 0.7783, 0.1601, 0.9262], ["O", 0.1791, 0.1797, 0.7166], ["O", 0.136, 0.9961, 0.857], ["O", 0.4063, 0.6771, 0.7699], ["O", 0.2453, 0.823, 0.7586], ["Be", 0.4026, 0.7136, 0.697], ["O", 0.4696, 0.9604, 0.9631], ["O", 0.4216, 0.4619, 0.8178], ["O", 0.043, 0.673, 0.8132], ["O", 0.1627, 0.8133, 0.6658], ["O", 0.866, 0.9815, 0.8563], ["Be", 0.5117, 0.334, 0.9496], ["Be", 0.1677, 0.8858, 0.6982], ["Be", 0.0707, 0.9089, 0.9452], ["O", 0.2045, 0.6386, 0.9132], ["O", 0.0779, 0.6401, 0.7115], ["Be", 0.0622, 0.5747, 0.9302], ["Be", 0.0468, 0.1746, 0.7948], ["Be", 0.8515, 0.2183, 0.8147], ["Mg", 0.906, 0.3831, 0.8818], ["O", 0.6489, 0.3016, 0.6655], ["Be", 0.8618, 0.1126, 0.8705], ["O", 0.6319, 0.8178, 0.6659], ["Be", 0.7386, 0.5327, 0.7458], ["Be", 0.9185, 0.5041, 0.7033], ["Be", 0.9677, 0.3271, 0.6787], ["O", 0.7822, 0.1526, 0.7535], ["Mg", 0.9476, 0.3554, 0.7575], ["O", 0.6542, 0.8089, 0.9624], ["O", 0.9102, 0.3488, 0.7118], ["O", 0.3166, 0.0123, 0.7107], ["Be", 0.2249, 0.9324, 0.841], ["Be", 0.6516, 0.1562, 0.676], ["O", 0.8675, 0.6938, 0.7584], ["Be", 0.2491, 0.1413, 0.8404], ["O", 0.3447, 0.0037, 0.9116], ["O", 0.0748, 0.539, 0.8611], ["O", 0.6189, 0.1169, 0.711], ["Be", 0.8814, 0.0836, 0.7612], ["O", 0.3498, 0.6653, 0.8646], ["O", 0.1927, 0.4887, 0.812], ["O", 0.4229, 0.2717, 0.7811], ["Be", 0.3412, 0.1761, 0.7036], ["O", 0.5791, 0.5537, 0.7613], ["Be", 0.149, 0.6726, 0.7431], ["Be", 0.5429, 0.8016, 0.7865], ["Be", 0.3447, 0.0068, 0.9485], ["Be", 0.1896, 0.9105, 0.8938], ["Be", 0.4897, 0.9875, 0.9118], ["Be", 0.1902, 0.2885, 0.7429], ["Be", 0.8376, 0.5018, 0.95], ["Be", 0.2132, 0.678, 0.8782], ["O", 0.9049, 0.1928, 0.9029], ["Be", 0.4559, 0.9856, 0.7011], ["O", 0.9112, 0.8344, 0.817], ["O", 0.0502, 0.8602, 0.9128], ["O", 0.1106, 0.3005, 0.6673], ["O", 0.4877, 0.2963, 0.7166], ["Be", 0.4039, 0.8189, 0.753], ["O", 0.8261, 0.6625, 0.9634], ["Be", 0.6892, 0.2454, 0.8448]]}, "structure_after_r2scan": {"lattice_angstrom": [[9.228, 5.328, 0.0], [-9.228, 5.328, 0.0], [0.0, 0.0, 43.613]], "sites_fractional": [["Si", 0.9942, 0.4977, 0.6263], ["Si", 0.1644, 0.8321, 0.6279], ["Si", 0.9956, 0.9999, 0.6276], ["Si", 0.1567, 0.3293, 0.6295], ["Si", 0.327, 0.6639, 0.6298], ["Si", 0.3246, 0.1686, 0.6296], ["Si", 0.5164, 0.5013, 0.6323], ["Si", 0.6561, 0.8289, 0.6293], ["Si", 0.4937, 0.9975, 0.6271], ["Si", 0.6596, 0.3266, 0.6278], ["Si", 0.8376, 0.6738, 0.6263], ["Si", 0.8267, 0.1653, 0.6267], ["C", 0.1628, 0.6644, 0.6134], ["C", 0.3283, 0.0018, 0.6147], ["C", 0.1608, 0.1673, 0.6136], ["C", 0.3355, 0.4975, 0.6188], ["C", 0.4918, 0.8295, 0.6139], ["C", 0.4956, 0.3308, 0.6148], ["C", 0.667, 0.6686, 0.6139], ["C", 0.8267, 0.997, 0.6147], ["C", 0.6615, 0.1635, 0.6123], ["C", 0.8276, 0.4987, 0.6143], ["C", 0.0026, 0.8376, 0.6127], ["C", 0.9958, 0.3326, 0.6129], ["Si", 0.1664, 0.6665, 0.5705], ["Si", 0.3322, 0.0006, 0.571], ["Si", 0.1657, 0.1669, 0.5707], ["Si", 0.3346, 0.4993, 0.5724], ["Si", 0.4982, 0.8322, 0.5708], ["Si", 0.4988, 0.3329, 0.5712], ["Si", 0.666, 0.6667, 0.5709], ["Si", 0.8317, 0.999, 0.571], ["Si", 0.6657, 0.166, 0.57], ["Si", 0.8319, 0.4994, 0.5706], ["Si", 0.001, 0.8346, 0.5701], ["Si", 0.9996, 0.333, 0.5702], ["C", 0.1667, 0.5, 0.5563], ["C", 0.3333, 0.8333, 0.5563], ["C", 0.1667, 1.0, 0.5563], ["C", 0.3333, 0.3333, 0.5563], ["C", 0.5, 0.6667, 0.5563], ["C", 0.5, 0.1667, 0.5563], ["C", 0.6667, 0.5, 0.5563], ["C", 0.8333, 0.8333, 0.5563], ["C", 0.6667, 1.0, 0.5563], ["C", 0.8333, 0.3333, 0.5563], ["C", 0.0, 0.6667, 0.5563], ["C", 0.0, 0.1667, 0.5563], ["Si", 0.1667, 0.5, 0.5129], ["Si", 0.3333, 0.8333, 0.5129], ["Si", 0.1667, 1.0, 0.5129], ["Si", 0.3333, 0.3333, 0.5129], ["Si", 0.5, 0.6667, 0.5129], ["Si", 0.5, 0.1667, 0.5129], ["Si", 0.6667, 0.5, 0.5129], ["Si", 0.8333, 0.8333, 0.5129], ["Si", 0.6667, 1.0, 0.5129], ["Si", 0.8333, 0.3333, 0.5129], ["Si", 0.0, 0.6667, 0.5129], ["Si", 0.0, 0.1667, 0.5129], ["C", 0.1667, 0.6667, 0.4984], ["C", 0.3333, 0.0, 0.4984], ["C", 0.1667, 0.1667, 0.4984], ["C", 0.3333, 0.5, 0.4984], ["C", 0.5, 0.8333, 0.4984], ["C", 0.5, 0.3333, 0.4984], ["C", 0.6667, 0.6667, 0.4984], ["C", 0.8333, 0.0, 0.4984], ["C", 0.6667, 0.1667, 0.4984], ["C", 0.8333, 0.5, 0.4984], ["C", 0.0, 0.8333, 0.4984], ["C", 0.0, 0.3333, 0.4984], ["Si", 0.1667, 0.6667, 0.4551], ["Si", 0.3333, 0.0, 0.4551], ["Si", 0.1667, 0.1667, 0.4551], ["Si", 0.3333, 0.5, 0.4551], ["Si", 0.5, 0.8333, 0.4551], ["Si", 0.5, 0.3333, 0.4551], ["Si", 0.6667, 0.6667, 0.4551], ["Si", 0.8333, 0.0, 0.4551], ["Si", 0.6667, 0.1667, 0.4551], ["Si", 0.8333, 0.5, 0.4551], ["Si", 0.0, 0.8333, 0.4551], ["Si", 0.0, 0.3333, 0.4551], ["C", 1.0, 0.5, 0.4408], ["C", 0.1667, 0.8333, 0.4408], ["C", 0.0, 0.0, 0.4408], ["C", 0.1667, 0.3333, 0.4408], ["C", 0.3333, 0.6667, 0.4408], ["C", 0.3333, 0.1667, 0.4408], ["C", 0.5, 0.5, 0.4408], ["C", 0.6667, 0.8333, 0.4408], ["C", 0.5, 1.0, 0.4408], ["C", 0.6667, 0.3333, 0.4408], ["C", 0.8333, 0.6667, 0.4408], ["C", 0.8333, 0.1667, 0.4408], ["Si", 1.0, 0.5, 0.3974], ["Si", 0.1667, 0.8333, 0.3974], ["Si", 0.0, 0.0, 0.3974], ["Si", 0.1667, 0.3333, 0.3974], ["Si", 0.3333, 0.6667, 0.3974], ["Si", 0.3333, 0.1667, 0.3974], ["Si", 0.5, 0.5, 0.3974], ["Si", 0.6667, 0.8333, 0.3974], ["Si", 0.5, 1.0, 0.3974], ["Si", 0.6667, 0.3333, 0.3974], ["Si", 0.8333, 0.6667, 0.3974], ["Si", 0.8333, 0.1667, 0.3974], ["C", 0.1667, 0.6667, 0.383], ["C", 0.3333, 0.0, 0.383], ["C", 0.1667, 0.1667, 0.383], ["C", 0.3333, 0.5, 0.383], ["C", 0.5, 0.8333, 0.383], ["C", 0.5, 0.3333, 0.383], ["C", 0.6667, 0.6667, 0.383], ["C", 0.8333, 0.0, 0.383], ["C", 0.6667, 0.1667, 0.383], ["C", 0.8333, 0.5, 0.383], ["C", 0.0, 0.8333, 0.383], ["C", 0.0, 0.3333, 0.383], ["H", 0.1667, 0.6667, 0.3584], ["H", 0.3333, 0.0, 0.3584], ["H", 0.1667, 0.1667, 0.3584], ["H", 0.3333, 0.5, 0.3584], ["H", 0.5, 0.8333, 0.3584], ["H", 0.5, 0.3333, 0.3584], ["H", 0.6667, 0.6667, 0.3584], ["H", 0.8333, 0.0, 0.3584], ["H", 0.6667, 0.1667, 0.3584], ["H", 0.8333, 0.5, 0.3584], ["H", 0.0, 0.8333, 0.3584], ["H", 0.0, 0.3333, 0.3584], ["Si", 0.0046, 0.504, 0.0008], ["Si", 0.1725, 0.8398, 0.001], ["Si", 0.0047, 0.0014, 0.9988], ["Si", 0.1721, 0.3377, 0.9988], ["Si", 0.3416, 0.6641, 0.0003], ["Si", 0.3435, 0.1664, 0.0006], ["Si", 0.4986, 0.4935, 0.0013], ["Si", 0.6689, 0.8301, 0.0002], ["Si", 0.499, 0.994, 0.0003], ["Si", 0.6711, 0.3374, 0.0004], ["Si", 0.8352, 0.6662, 0.0012], ["Si", 0.8345, 0.1663, 0.997], ["C", 0.1741, 0.6702, 0.0132], ["C", 0.3379, 0.0002, 0.016], ["C", 0.1723, 0.1683, 0.0126], ["C", 0.3354, 0.4981, 0.0156], ["C", 0.5048, 0.8324, 0.015], ["C", 0.5045, 0.3329, 0.0157], ["C", 0.6672, 0.6637, 0.0146], ["C", 0.8366, 0.0006, 0.0127], ["C", 0.668, 0.1661, 0.0123], ["C", 0.8375, 0.5013, 0.0154], ["C", 0.002, 0.834, 0.0143], ["C", 0.0017, 0.3331, 0.0129], ["Si", 0.1684, 0.6675, 0.0574], ["Si", 0.3342, 0.0002, 0.0584], ["Si", 0.1677, 0.1671, 0.0569], ["Si", 0.3334, 0.4994, 0.0581], ["Si", 0.5008, 0.8331, 0.0579], ["Si", 0.5006, 0.3331, 0.0583], ["Si", 0.6663, 0.6659, 0.0579], ["Si", 0.8339, 0.0003, 0.0569], ["Si", 0.6669, 0.1665, 0.0569], ["Si", 0.8336, 0.5, 0.0581], ["Si", 0.0001, 0.8336, 0.0577], ["Si", 1.0, 0.3327, 0.0569], ["C", 0.1667, 0.5, 0.072], ["C", 0.3333, 0.8333, 0.072], ["C", 0.1667, 1.0, 0.072], ["C", 0.3333, 0.3333, 0.072], ["C", 0.5, 0.6667, 0.072], ["C", 0.5, 0.1667, 0.072], ["C", 0.6667, 0.5, 0.072], ["C", 0.8333, 0.8333, 0.072], ["C", 0.6667, 1.0, 0.072], ["C", 0.8333, 0.3333, 0.072], ["C", 0.0, 0.6667, 0.072], ["C", 0.0, 0.1667, 0.072], ["Si", 0.1667, 0.5, 0.1155], ["Si", 0.3333, 0.8333, 0.1155], ["Si", 0.1667, 1.0, 0.1155], ["Si", 0.3333, 0.3333, 0.1155], ["Si", 0.5, 0.6667, 0.1155], ["Si", 0.5, 0.1667, 0.1155], ["Si", 0.6667, 0.5, 0.1155], ["Si", 0.8333, 0.8333, 0.1155], ["Si", 0.6667, 1.0, 0.1155], ["Si", 0.8333, 0.3333, 0.1155], ["Si", 0.0, 0.6667, 0.1155], ["Si", 0.0, 0.1667, 0.1155], ["C", 0.1667, 0.6667, 0.1299], ["C", 0.3333, 0.0, 0.1299], ["C", 0.1667, 0.1667, 0.1299], ["C", 0.3333, 0.5, 0.1299], ["C", 0.5, 0.8333, 0.1299], ["C", 0.5, 0.3333, 0.1299], ["C", 0.6667, 0.6667, 0.1299], ["C", 0.8333, 0.0, 0.1299], ["C", 0.6667, 0.1667, 0.1299], ["C", 0.8333, 0.5, 0.1299], ["C", 0.0, 0.8333, 0.1299], ["C", 0.0, 0.3333, 0.1299], ["Si", 0.1667, 0.6667, 0.1732], ["Si", 0.3333, 0.0, 0.1732], ["Si", 0.1667, 0.1667, 0.1732], ["Si", 0.3333, 0.5, 0.1732], ["Si", 0.5, 0.8333, 0.1732], ["Si", 0.5, 0.3333, 0.1732], ["Si", 0.6667, 0.6667, 0.1732], ["Si", 0.8333, 0.0, 0.1732], ["Si", 0.6667, 0.1667, 0.1732], ["Si", 0.8333, 0.5, 0.1732], ["Si", 0.0, 0.8333, 0.1732], ["Si", 0.0, 0.3333, 0.1732], ["C", 1.0, 0.5, 0.1875], ["C", 0.1667, 0.8333, 0.1875], ["C", 0.0, 0.0, 0.1875], ["C", 0.1667, 0.3333, 0.1875], ["C", 0.3333, 0.6667, 0.1875], ["C", 0.3333, 0.1667, 0.1875], ["C", 0.5, 0.5, 0.1875], ["C", 0.6667, 0.8333, 0.1875], ["C", 0.5, 1.0, 0.1875], ["C", 0.6667, 0.3333, 0.1875], ["C", 0.8333, 0.6667, 0.1875], ["C", 0.8333, 0.1667, 0.1875], ["Si", 1.0, 0.5, 0.2309], ["Si", 0.1667, 0.8333, 0.2309], ["Si", 0.0, 0.0, 0.2309], ["Si", 0.1667, 0.3333, 0.2309], ["Si", 0.3333, 0.6667, 0.2309], ["Si", 0.3333, 0.1667, 0.2309], ["Si", 0.5, 0.5, 0.2309], ["Si", 0.6667, 0.8333, 0.2309], ["Si", 0.5, 1.0, 0.2309], ["Si", 0.6667, 0.3333, 0.2309], ["Si", 0.8333, 0.6667, 0.2309], ["Si", 0.8333, 0.1667, 0.2309], ["C", 0.1667, 0.6667, 0.2454], ["C", 0.3333, 0.0, 0.2454], ["C", 0.1667, 0.1667, 0.2454], ["C", 0.3333, 0.5, 0.2454], ["C", 0.5, 0.8333, 0.2454], ["C", 0.5, 0.3333, 0.2454], ["C", 0.6667, 0.6667, 0.2454], ["C", 0.8333, 0.0, 0.2454], ["C", 0.6667, 0.1667, 0.2454], ["C", 0.8333, 0.5, 0.2454], ["C", 0.0, 0.8333, 0.2454], ["C", 0.0, 0.3333, 0.2454], ["H", 0.1667, 0.6667, 0.2699], ["H", 0.3333, 0.0, 0.2699], ["H", 0.1667, 0.1667, 0.2699], ["H", 0.3333, 0.5, 0.2699], ["H", 0.5, 0.8333, 0.2699], ["H", 0.5, 0.3333, 0.2699], ["H", 0.6667, 0.6667, 0.2699], ["H", 0.8333, 0.0, 0.2699], ["H", 0.6667, 0.1667, 0.2699], ["H", 0.8333, 0.5, 0.2699], ["H", 0.0, 0.8333, 0.2699], ["H", 0.0, 0.3333, 0.2699], ["O", 0.578, 0.5253, 0.8643], ["O", 0.1783, 0.0236, 0.7632], ["O", 0.3837, 0.1661, 0.9636], ["O", 0.1063, 0.5413, 0.7648], ["O", 0.3842, 0.5189, 0.9108], ["O", 0.6846, 0.6494, 0.9154], ["O", 0.0431, 0.2281, 0.762], ["O", 0.5096, 0.3259, 0.913], ["Mg", 0.05, 0.1801, 0.9338], ["O", 0.8686, 0.7045, 0.6629], ["Be", 0.4367, 0.4258, 0.781], ["Be", 0.0422, 0.6599, 0.8499], ["O", 0.636, 0.7925, 0.8114], ["Be", 0.5477, 0.5297, 0.9005], ["Be", 0.497, 0.8102, 0.9487], ["Be", 0.7931, 0.9281, 0.8207], ["O", 0.4796, 0.4653, 0.9635], ["O", 0.7383, 0.5199, 0.8157], ["Be", 0.9227, 0.8513, 0.6845], ["Be", 0.528, 0.2737, 0.7506], ["Be", 0.964, 0.9224, 0.8459], ["O", 0.8374, 0.1639, 0.9595], ["Be", 0.2407, 0.3719, 0.8245], ["O", 0.0331, 0.881, 0.7123], ["Mg", 0.8726, 0.6805, 0.9024], ["O", 0.4766, 0.6379, 0.7113], ["O", 0.0013, 0.0044, 0.6657], ["O", 0.4885, 0.8316, 0.9139], ["Be", 0.2569, 0.3747, 0.8921], ["O", 0.8968, 0.5116, 0.916], ["O", 0.4076, 0.8334, 0.7153], ["Be", 0.4503, 0.5769, 0.745], ["Be", 0.051, 0.5222, 0.8011], ["Be", 0.6215, 0.7366, 0.6958], ["Be", 0.146, 0.6557, 0.6781], ["Be", 0.4691, 0.1512, 0.7966], ["O", 0.371, 0.6542, 0.9633], ["O", 0.1931, 0.8079, 0.8652], ["Be", 0.1981, 0.5141, 0.8488], ["Be", 0.7707, 0.2006, 0.7207], ["O", 0.1844, 0.8802, 0.9641], ["O", 0.6182, 0.2249, 0.8136], ["O", 0.5505, 0.9224, 0.7688], ["Mg", 0.0614, 0.8164, 0.7803], ["O", 0.3106, 0.0479, 0.8159], ["O", 0.2956, 0.1796, 0.6666], ["Be", 0.7335, 0.3802, 0.7963], ["Be", 0.2487, 0.5304, 0.7764], ["O", 0.7671, 0.7547, 0.7057], ["O", 0.2973, 0.6609, 0.6674], ["Be", 0.1371, 0.1663, 0.6801], ["O", 0.3724, 0.2456, 0.86], ["O", 0.7702, 0.5044, 0.7066], ["Be", 0.6127, 0.2725, 0.8997], ["Be", 0.6035, 0.3791, 0.6913], ["Be", 0.8737, 0.8078, 0.7345], ["O", 0.887, 0.6439, 0.8601], ["O", 0.2206, 0.2333, 0.9087], ["Mg", 0.7223, 0.6752, 0.7892], ["O", 0.2026, 0.3775, 0.8602], ["Be", 0.0743, 0.0208, 0.7353], ["Be", 0.8881, 0.6645, 0.8237], ["O", 0.8938, 0.3682, 0.8011], ["O", 0.1769, 0.1999, 0.8122], ["O", 0.6986, 0.351, 0.8695], ["Be", 0.3696, 0.6692, 0.9026], ["O", 0.002, 0.4926, 0.6645], ["O", 0.0132, 0.0008, 0.9607], ["Be", 0.3071, 0.9902, 0.7484], ["O", 0.4754, 0.102, 0.7609], ["O", 0.5044, 0.0111, 0.664], ["O", 0.8185, 0.1859, 0.6641], ["O", 0.6336, 0.1422, 0.912], ["O", 0.5836, 0.5069, 0.6678], ["Be", 0.3542, 0.2328, 0.896], ["O", 0.703, 0.3823, 0.7607], ["Be", 0.7056, 0.7012, 0.9475], ["Be", 0.3487, 0.4927, 0.9481], ["Be", 0.264, 0.1383, 0.789], ["O", 0.8037, 0.1945, 0.8493], ["Mg", 0.5004, 0.6487, 0.8418], ["Be", 0.7449, 0.6146, 0.6863], ["O", 0.2997, 0.4253, 0.7573], ["O", 0.1876, 0.3588, 0.9613], ["O", 0.6766, 0.3682, 0.9627], ["Be", 0.7199, 0.5054, 0.853], ["Be", 0.6038, 0.0677, 0.7546], ["O", 0.873, 0.0842, 0.8019], ["O", 0.991, 0.5207, 0.9639], ["Be", 0.4603, 0.3946, 0.8452], ["O", 0.9072, 0.9599, 0.7479], ["Be", 0.7775, 0.1559, 0.9262], ["O", 0.1747, 0.1763, 0.7162], ["O", 0.1232, 0.9917, 0.8544], ["O", 0.3954, 0.6748, 0.7694], ["O", 0.2407, 0.8208, 0.7579], ["Be", 0.4007, 0.7119, 0.6966], ["O", 0.4698, 0.9569, 0.9632], ["O", 0.4129, 0.457, 0.8181], ["O", 0.0371, 0.6667, 0.8131], ["O", 0.1626, 0.8115, 0.6655], ["O", 0.8539, 0.9717, 0.8553], ["Be", 0.5078, 0.3288, 0.9493], ["Be", 0.1672, 0.8842, 0.6978], ["Be", 0.0683, 0.9023, 0.9457], ["O", 0.2004, 0.6369, 0.913], ["O", 0.0788, 0.6363, 0.7109], ["Be", 0.0577, 0.5719, 0.9301], ["Be", 0.0405, 0.1688, 0.7943], ["Be", 0.8448, 0.2129, 0.8143], ["Mg", 0.9003, 0.3767, 0.8813], ["O", 0.6469, 0.2985, 0.6651], ["Be", 0.8556, 0.1055, 0.8701], ["O", 0.6283, 0.8124, 0.6656], ["Be", 0.7585, 0.5286, 0.7437], ["Be", 0.9233, 0.4994, 0.7013], ["Be", 0.9676, 0.3212, 0.6782], ["O", 0.779, 0.1481, 0.7526], ["Mg", 0.9428, 0.3501, 0.7573], ["O", 0.6533, 0.8074, 0.9623], ["O", 0.9115, 0.3442, 0.7113], ["O", 0.3153, 0.012, 0.7102], ["Be", 0.2198, 0.9324, 0.8414], ["Be", 0.6502, 0.1537, 0.6754], ["O", 0.867, 0.6872, 0.7573], ["Be", 0.2394, 0.1381, 0.8399], ["O", 0.3447, 0.9903, 0.9126], ["O", 0.0693, 0.5359, 0.8611], ["O", 0.6179, 0.1156, 0.7104], ["Be", 0.8763, 0.0776, 0.7605], ["O", 0.3442, 0.6607, 0.8645], ["O", 0.1858, 0.4848, 0.8119], ["O", 0.4205, 0.2707, 0.7806], ["Be", 0.3407, 0.1749, 0.703], ["O", 0.5663, 0.5553, 0.7629], ["Be", 0.1447, 0.6694, 0.743], ["Be", 0.5362, 0.7964, 0.7854], ["Be", 0.3452, 0.0017, 0.9492], ["Be", 0.1927, 0.8906, 0.8968], ["Be", 0.491, 0.9813, 0.9125], ["Be", 0.1843, 0.2846, 0.7424], ["Be", 0.8344, 0.4972, 0.9498], ["Be", 0.2085, 0.6734, 0.8778], ["O", 0.9015, 0.186, 0.9026], ["Be", 0.4538, 0.9842, 0.7005], ["O", 0.904, 0.8242, 0.8153], ["O", 0.0505, 0.8507, 0.9134], ["O", 0.1088, 0.2968, 0.6669], ["O", 0.4871, 0.2956, 0.7162], ["Be", 0.3992, 0.8161, 0.7521], ["O", 0.8246, 0.6613, 0.963], ["Be", 0.6833, 0.2389, 0.8447]]}, "definitions": "The barrier for holes is the channel's valence edge less the insulator's, and that for electrons is the insulator's conduction edge less the channel's. By our own rule, the glass's valence edge passes over one filled level for every 20 anions, which in oxides usually puts it 0.2 to 0.7 eV under the highest, and with nitrogen can put it further. Its conduction edge passes over up to as many empty levels that are spread over fewer than ten atoms.", "run_times": ["r²SCAN and HSE06 on the channel's crystal (8 atoms): 8 s on 16 vCPUs (Intel Xeon).", "melt, quench and vibrations of the glass with PET-MAD, 6 runs (150 atoms): 2,165 to 2,335 s each on 4 vCPUs (Intel Xeon).", "r²SCAN relaxation of the glass in the DFT code, 6 runs (150 atoms): 106 to 310 s each on 16 vCPUs (AMD EPYC, Intel Xeon).", "levels of the glass in the DFT code, once with HSE06 and twice with dielectric-dependent PBE0, 6 runs (150 atoms): 158 to 509 s each on 16 vCPUs (AMD EPYC, Intel Xeon).", "melt and quench of the insulator on the channel with PET-MAD, 10 runs (320 atoms): 1,686 to 2,667 s each on 16 vCPUs (AMD EPYC).", "r²SCAN relaxation of the stack in the DFT code, 10 runs (416 atoms): 156 to 467 s each on 16 vCPUs (AMD EPYC, Intel Xeon)."]}